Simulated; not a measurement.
{"formula": "C22H32Na2O16", "space_group": "P-1", "property": "Bader charges", "method": {"name": "r²SCAN+rVV10, with Bader's analysis of the density", "program": "our DFT code", "known_error": "In our tests on over 100 crystals, our DFT code's and VASP's mean charges of an element differed by 0.01 e in the median, and by about 0.3 e at most, in perchlorates, where our DFT code's match a calculation with all the electrons."}, "notes": ["Sites are numbered by element in the order of the structure's list, and are given only where an element's atoms differ by 0.05 e or more.", "A Bader charge is not an oxidation state: in a salt it's usually smaller, and in an alloy it also counts how the atoms share the space.", "Our own script averages the atoms' charges, and gives any maximum of the density on a bond between two like atoms of a non-metal or metalloid to those atoms.", "The remaining notes are on the crystal's structure and ground state.", "The gap in r²SCAN+rVV10 is typically 20 to 30% too narrow, by our tests."], "values": {"mean_charges_e": {"Na": 0.89, "H": 0.42, "C": 0.22, "O": -1.26}, "charges_of_unlike_sites_e": {"H1": 0.09, "H2": 0.64, "H3": 0.62, "H4": 0.61, "H5": 0.62, "H6": 0.08, "H7": 0.09, "H8": 0.09, "H9": 0.61, "H10": 0.63, "H11": 0.62, "H12": 0.64, "H13": 0.63, "H14": 0.63, "H15": 0.06, "H16": 0.06, "C1": -0.05, "C2": -0.04, "C3": -0.04, "C4": 1.02, "C5": -0.03, "C6": -0.03, "C7": -0.05, "C8": -0.05, "C9": -0.02, "C10": 1.76, "C11": -0.01, "O1": -1.19, "O2": -1.25, "O3": -1.28, "O4": -1.26, "O5": -1.28, "O6": -1.27, "O7": -1.27, "O8": -1.29}, "mean_basin_volumes_Å3": {"Na": 8.1, "H": 3.5, "C": 10.3, "O": 18.2}}, "structure": {"cell": {"a": 5.999, "b": 8.527, "c": 13.555, "alpha": 105.92, "beta": 100.03, "gamma": 91.2}, "sites": [["Na", "1a", 0, 0, 0], ["Na", "1d", 0.5, 0, 0], ["H", "2i", 0.0122, 0.6561, 0.3223], ["H", "2i", 0.0632, 0.437, 0.885], ["H", "2i", 0.1565, 0.7703, 0.8169], ["H", "2i", 0.1988, 0.7099, 0.9131], ["H", "2i", 0.2382, 0.5922, 0.0486], ["H", "2i", 0.2676, 0.8955, 0.7061], ["H", "2i", 0.2201, 0.3704, 0.5725], ["H", "2i", 0.3179, 0.1937, 0.7256], ["H", "2i", 0.2685, 0.305, 0.9767], ["H", "2i", 0.2709, 0.8608, 0.1429], ["H", "2i", 0.3172, 0.0543, 0.1883], ["H", "2i", 0.3023, 0.475, 0.8551], ["H", "2i", 0.3102, 0.2673, 0.0857], ["H", "2i", 0.3344, 0.6033, 0.1651], ["H", "2i", 0.3912, 0.8025, 0.3942], ["H", "2i", 0.4406, 0.1006, 0.4181], ["C", "2i", 0.0334, 0.787, 0.3332], ["C", "2i", 0.0891, 0.121, 0.3573], ["C", "2i", 0.1248, 0.9625, 0.6836], ["C", "2i", 0.1165, 0.2957, 0.3633], ["C", "2i", 0.1527, 0.1285, 0.6948], ["C", "2i", 0.2466, 0.8694, 0.3741], ["C", "2i", 0.2744, 0.0363, 0.3873], ["C", "2i", 0.322, 0.3955, 0.4326], ["C", "2i", 0.3433, 0.4256, 0.5401], ["C", "2i", 0.4664, 0.4306, 0.276], ["C", "2i", 0.481, 0.469, 0.3919], ["O", "2i", 0.0294, 0.6375, 0.6827], ["O", "2i", 0.1957, 0.8108, 0.8927], ["O", "2i", 0.2204, 0.4839, 0.9134], ["O", "2i", 0.2146, 0.6423, 0.1197], ["O", "2i", 0.2661, 0.2176, 0.0097], ["O", "2i", 0.2989, 0.9629, 0.126], ["O", "2i", 0.3759, 0.2939, 0.2209], ["O", "2i", 0.4556, 0.4588, 0.7576]], "relaxed_in": "r²SCAN+rVV10", "starting_structure": "a measured one from the Crystallography Open Database"}, "ground_state": {"method": "r²SCAN+rVV10", "program": "our DFT code", "energy_above_hull_meV_per_atom": 117, "magnetic_order": "none"}, "notes_on_the_results": {"notes": ["The remaining notes are on the crystal's structure and ground state.", "Its volume ends 7% smaller than in the measured structure from which it began. The calculation leaves out thermal and zero-point expansion."]}, "run_times": {"this_property": ["Our DFT code, r²SCAN+rVV10 single point with Bader charges (72 atoms, 80 k-points): 55 s on 16 vCPUs (AMD EPYC)."]}}